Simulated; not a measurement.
{"formula": "ZnGaAlTeSe3", "space_group": "P1", "property": "relaxed structure and formation energy", "method": {"name": "r²SCAN+rVV10", "program": "dft"}, "notes": ["A learned potential took the relaxation's first steps, and DFT finished it. No distortion of lower symmetry was looked for, except any that an order of spins or orbitals brings, so the crystal may be unstable against one.", "The values with spin–orbit coupling rest on a further run, with no atom moved. All the others leave it out.", "The hull is built from a list of measured and predicted phases of these elements, in the same method. Most of those were relaxed by a learned potential and then loosely by DFT, which in a few left the potential's cell as it was.", "A label such as Se1 counts that element's sites, in the structure's order.", "Our list of phases has no other structure of this formula, so none was compared.", "The gap in r²SCAN+rVV10 is typically 20 to 30% too narrow, by our tests.", "With spin–orbit coupling a gap in r²SCAN+rVV10 is usually too narrow, so it needn't be nearer the real one than the gap without."], "values": {"formation_energy_eV_per_atom": -0.761, "energy_above_hull_meV_per_atom": 29, "cohesive_energy_eV_per_atom": 3.49, "band_gap_eV": 2.19, "gap_is_direct": true, "least_direct_gap_eV": 2.19, "density_g_per_cm3": 4.92, "volume_Å3_per_atom": 25.41, "magnetic_order": "none", "formation_energy_with_spin_orbit_eV_per_atom": -0.757, "band_gap_with_spin_orbit_eV": 2.08, "least_direct_gap_with_spin_orbit_eV": 2.08, "dimensions_of_bonding": 3, "is_polar": true, "nearest_neighbours_Å": {"Al–Se": 2.4, "Ga–Se": 2.42, "Zn–Se": 2.46, "Ga–Te": 2.6}, "neighbours": {"Zn": "3 Se (1 at 2.46, 1 at 2.47 and 1 at 2.48 Å) and 1 Te at 2.62 Å [ZnSe₃Te tetrahedron, angles 107 to 113°]", "Ga": "3 Se (1 at 2.42 and 2 at 2.43 Å) and 1 Te at 2.60 Å [GaSe₃Te tetrahedron, angles 104 to 116°]", "Al": "3 Se (2 at 2.40 and 1 at 2.41 Å) and 1 Te at 2.61 Å [AlSe₃Te tetrahedron, angles 106 to 114°]", "Te": "1 Ga at 2.60 Å, 1 Al at 2.61 Å and 1 Zn at 2.62 Å", "Se1, Se2 and Se3": "1 Al at 2.40 to 2.41 Å, 1 Ga at 2.42 to 2.43 Å and 1 Zn at 2.46 to 2.48 Å"}, "shortest_distances_of_other_pairs_Å": {"Ga–Al": 3.89, "Zn–Al": 3.9, "Zn–Ga": 3.9}, "lowest_mixture_of_other_formulas": [{"formula": "ZnAl2Se4", "space_group": "I-4", "share_of_atoms": 0.5, "formation_energy_eV_per_atom": -0.976, "structure_is_from": "the Materials Project"}, {"formula": "ZnGa2Se4", "space_group": "I-4", "share_of_atoms": 0.25, "formation_energy_eV_per_atom": -0.76, "structure_is_from": "the Materials Project"}, {"formula": "ZnGa2Te4", "space_group": "I-4", "share_of_atoms": 0.25, "formation_energy_eV_per_atom": -0.447, "structure_is_from": "the Materials Project"}], "energy_above_that_mixture_meV_per_atom": 29}, "structure": {"cell": {"a": 5.646, "b": 5.669, "c": 6.771, "alpha": 113.42, "beta": 113.74, "gamma": 91.04}, "sites": [["Zn", "1a", 0, 0, 0], ["Ga", "1a", 0.2261, 0.7413, 0.4876], ["Al", "1a", 0.4832, 0.518, 0.0021], ["Te", "1a", 0.6199, 0.1418, 0.7199], ["Se", "1a", 0.1025, 0.6117, 0.7395], ["Se", "1a", 0.3775, 0.3831, 0.257], ["Se", "1a", 0.8571, 0.8846, 0.2559]], "relaxed_in": "r²SCAN+rVV10", "before_relaxation": {"source": "a calculated one from the Open Quantum Materials Database", "space_group": "P1", "cell": {"a": 5.722, "b": 5.742, "c": 6.866, "alpha": 113.28, "beta": 113.62, "gamma": 91.18}, "sites": [["Zn", "1a", 0, 0, 0], ["Ga", "1a", 0.2268, 0.7426, 0.4878], ["Al", "1a", 0.4831, 0.5193, 0.0023], ["Te", "1a", 0.6204, 0.145, 0.7212], ["Se", "1a", 0.1019, 0.6109, 0.74], ["Se", "1a", 0.3791, 0.3837, 0.2575], ["Se", "1a", 0.8556, 0.8865, 0.2576]]}}, "notes_on_the_results": {"notes": ["Through its 1 Te and 3 Se, Zn shares corners with 4 Ga and 4 Al. Through its 1 Te and 3 Se, Ga shares corners with 4 Zn and 4 Al. Through its 1 Te and 3 Se, Al shares corners with 4 Zn and 4 Ga.", "The formation energy is relative to hcp Zn, α-Ga, fcc Al, trigonal Te and trigonal Se.", "No moments survive from a start with parallel spins.", "The band gap is direct, at Γ."], "on_the_method": {"known_error": "On compounds with a large volume per atom in our tests, it missed measured formation enthalpies by 0.06 eV per atom and volumes by 1.7% on average. Its competing phases and elements may have used any of our builds. Put on one zero, their energies agreed within 0.13 meV per atom in nine of ten, but about one magnetic run in fifty ended in another state."}}, "run_times": {"relaxation_and_ground_state": ["The learned potential PET-MAD, first guess at the structure, which DFT may not use (7 atoms): 15 s on 4 vCPUs (AMD EPYC).", "r²SCAN+rVV10 single point, 2 runs (7 atoms): 10 s (36 k-points) and 24 s (4×4×4 k-mesh, spin-polarised) on 4 vCPUs (AMD EPYC).", "r²SCAN+rVV10 single point (7 atoms, 294 k-points): 14 s on 16 vCPUs (AMD EPYC).", "r²SCAN+rVV10 relaxation (7 atoms, 4×4×4 k-mesh, 5 steps): 13 s on 16 vCPUs (AMD EPYC).", "r²SCAN+rVV10 single point with band energies (7 atoms, 4×4×4 k-mesh, bands at 202 k-points): 10 s on 16 vCPUs (AMD EPYC).", "r²SCAN+rVV10 single point with band energies (7 atoms, 4×4×4 k-mesh, bands at 7 k-points): 10 s on 4 vCPUs (AMD EPYC).", "r²SCAN+rVV10+SOC single point with band energies, 2 runs (7 atoms, 36 k-points): 10 s (bands at 12 k-points) and 15 s (with a search for the band edges over many further k-points) on 16 vCPUs (AMD EPYC).", "Together these used 20 vCPU-minutes."]}}